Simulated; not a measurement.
{"formula": "SrIn2Se4", "space_group": "Fddd", "property": "point defect", "of": {"defect": "N on Se's site", "site": ["Se", "32h", 0.0094, 0.0014, 0.1577]}, "method": {"name": "HSE06 supercell at one k-point, with the atoms held where r²SCAN+rVV10 left them after a search in PBEsol, and corrected for its size", "program": "VASP 6.6.1, with our DFT code for the band gap and the permittivities, and pydefect 0.10.1 for the correction", "known_error": "Only two deep acceptors' levels were checked, which were 0.06 and 0.13 eV deeper than measured; it binds localised holes less deeply than our study in r²SCAN, by up to 2 eV in the widest gaps."}, "notes": ["Charges from +3 to −1 were calculated, in a supercell of 56 atoms whose images lie 12.9 Å apart. There, at one mean-value k-point, away from Γ, VASP relaxed 22 defect structures with PBEsol, and then, with r²SCAN+rVV10, the best at each charge that the defect held. A relaxation stops, often at its first step in the second functional, once it is predicted to gain under 4 meV more in the first or 8 meV in the second, and that gain is counted. One that runs out of steps may have up to 50 meV left. The size correction (after Kumagai and Oba) uses a static permittivity of 8.7 to 11.7 by axis. Of three sites it is on the one that is lowest at a charge of −1, by 0.13 and 0.53 eV in PBEsol. Its other charges were started only there, and on another site its levels may differ. Of the four sites that Se has, only three were calculated.", "Only the nearest neighbours are listed, so longer bonds may be left out.", "The remaining notes are on the crystal's structure and ground state.", "The gap in r²SCAN+rVV10 is typically 20 to 30% too narrow, by our tests."], "caution": "Some of these results are doubtful; see the notes after them.", "structure": {"origin_choice": 2, "cell": {"a": 13.551, "b": 21.907, "c": 21.977}, "sites": [["Sr", "8a", 0.125, 0.125, 0.125], ["Sr", "8b", 0.125, 0.125, 0.625], ["Sr", "16f", 0.125, 0.3722, 0.125], ["In", "32h", 0.0883, 0.0001, 0.9458], ["In", "32h", 0.1248, 0.2506, 0.4888], ["Se", "32h", 0.0014, 0.0901, 0.4999], ["Se", "32h", 0.0012, 0.3409, 0.2498], ["Se", "32h", 0.0094, 0.0014, 0.1577], ["Se", "32h", 0.0178, 0.2514, 0.5889]], "relaxed_in": "r²SCAN+rVV10", "starting_structure": "a calculated one from the Materials Project"}, "values": {"host_band_gap_eV": 2.55, "stable_charges": null, "transition_levels": [{"charges": "+2/0", "above_valence_band_eV": null, "below_conduction_band_eV": null}, {"charges": "0/-1", "above_valence_band_eV": 0.94, "below_conduction_band_eV": 1.61}]}, "ground_state": {"method": "r²SCAN+rVV10", "program": "our DFT code", "energy_above_hull_meV_per_atom": 0, "magnetic_order": "none"}, "notes_on_the_results": {"notes": ["VASP then ran HSE06 on five of the defect's structures and on the perfect cell, with the atoms held. Those are the states that were stable in r²SCAN or might become so, and the hybrid hasn't tested any other charge. The valence-band top is the perfect cell's highest level, moved by r²SCAN's step from its k-point to the true top, and the gap of 2.6 eV is HSE06's by our DFT code.", "The study in r²SCAN has these doubts. The closed shell at a charge of +1 came out unstable beside a stable open one, from whose structure it wasn't started. So a lower form or spin of it may have been missed, and its energy and levels aren't settled. The hybrid ran only on its structures, so a level beside a charge of +1 isn't settled here either.", "As the Fermi level rises through the gap, the defect's charge seems to go from +2 to 0, then −1. (+2/0) isn't settled, and came out 0.42 eV above the valence-band top and 2.13 eV below the conduction-band bottom. It takes more than one electron at once (negative U), and there the charge +1 lies 0.29 eV higher. (0/−1) lies 0.94 eV above the valence-band top and 1.61 eV below the conduction-band bottom.", "Counting from the valence-band top, the study from r²SCAN+rVV10's energies, in the same gap, has (+2/0) unsettled at 0.27 eV; (0/−1) at 0.87 eV. That study's energy at a charge of 0 isn't plain r²SCAN's, whose self-interaction tends to spread a carrier. The trapped hole's energy is taken from its orbital, as calculated in the same structure without that carrier. Not all of that study's levels are settled.", "At a charge of −1, it has 2 In at 2.10 to 2.14 Å and 2 Sr at 2.63 Å, where Se had 2 In at 2.55 to 2.63 Å and 2 Sr at 3.21 Å. At a charge of 0, with one unpaired electron and 86% of the atoms' spin on one N, it has 2 In at 2.10 to 2.14 Å and 1 Sr at 2.71 Å, where Se had 2 In at 2.55 to 2.63 Å and 2 Sr at 3.21 Å (of which 1 Sr is now 3.90 Å away), and lies 0.6 Å off the site. At a charge of +2, with one unpaired electron and 86% of the atoms' spin on one N and one Se, it has 1 Se at 1.81 Å and 2 In at 2.13 to 2.17 Å, where Se had 2 In at 2.55 to 2.63 Å and 2 Sr at 3.21 Å (of which 2 Sr are now 3.75 to 3.85 Å away), and lies 0.7 Å off the site, and one Se atom has moved 2.6 Å towards the defect's site.", "At a charge of +3, HSE06 leaves a force of 0.8 eV/Å, net of any in the perfect cell, on an atom of a localised state that misses being stable by 0.21 eV, so that state might gain up to some tenths of an eV by relaxing. With self-interaction taken out, the study in r²SCAN traps a hole 0.87 eV from the valence-band top, at a charge of 0. Methods can differ by half an eV or more on such a carrier, even on one structure.", "HSE06 often makes so wide a gap too narrow, by a few tenths of an eV or, in the widest, by over 2 eV, so levels may lie further from one edge or both than is given, and one just inside the true gap may be missed."]}, "run_times": {"this_property": ["Our DFT code, r²SCAN single point, 2 runs (56 atoms): 53 s (2×2×2 k-mesh) and 74 s (3×3×3 k-mesh) on 4 vCPUs (Intel Xeon 6975P-C).", "Our DFT code, r²SCAN single point with band energies, 3 runs (56 atoms): from 82 s (3×3×3 k-mesh, bands at 4 k-points) to 6.0 min (2×2×2 k-mesh, bands at 12 k-points) on 4 vCPUs, summing to 11 min.", "Our DFT code, HSE06 single point with band energies (56 atoms, 4 k-points, bands at 2 k-points): 10 min on 32 vCPUs (AMD EPYC).", "Our DFT code, r²SCAN DFPT Γ-point phonons, permittivity and Born charges with their ground state (56 atoms, 16 k-points, further k-points of its own for the field's response): 14 min on 16 vCPUs (AMD EPYC).", "pydefect, finite-size charge corrections, 35 runs: 2 to 3 s each on 4 vCPUs (Intel Xeon), summing to 73 s.", "Its runs, timed or not, include those on the perfect crystal, and the semilocal search for the defect's structures."]}}